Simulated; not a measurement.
{"formula": "C30H28B2N2O4", "space_group": "P-1", "property": "refractive index and optical absorption", "method": {"name": "r²SCAN+rVV10 by independent particles, moved to HSE06's gap, without excitons, local fields, phonons or spin–orbit coupling", "program": "dft", "known_error": "In our tests on three crystals of molecules or rare-gas atoms the refractive index was 6 to 9% too high, partly because their relaxed cells are denser than the measured ones."}, "notes": ["Local fields, which are strong in a molecule or a molecular ion, would lower the index most along its bonds, and can halve the birefringence, though they hardly changed a carbonate's.", "The onsets rest on HSE06's gap, which is too narrow in such crystals, and leave out excitons, which lower a real edge and so take back much of that error, or reverse it. In our two tests, that gap lay 0.3 and 0.4 eV above the measured edge of absorption.", "Coordinates of k are in the reciprocal axes of the conventional cell.", "The remaining notes are on the crystal's structure and ground state.", "In a crystal of molecules, the gap in r²SCAN+rVV10 was typically 35 to 45% narrower than by G₀W₀ in our tests."], "structure": {"cell": {"a": 7.577, "b": 9.02, "c": 10.26, "alpha": 112.48, "beta": 98.6, "gamma": 109.09}, "sites": [["C", "2i", 0.0143, 0.3146, 0.3127], ["C", "2i", 0.0479, 0.852, 0.8068], ["C", "2i", 0.0674, 0.0545, 0.187], ["C", "2i", 0.1622, 0.8684, 0.4368], ["C", "2i", 0.1923, 0.3868, 0.4236], ["C", "2i", 0.2087, 0.677, 0.2244], ["C", "2i", 0.2287, 0.4544, 0.0029], ["C", "2i", 0.2448, 0.122, 0.2985], ["C", "2i", 0.2686, 0.631, 0.0952], ["C", "2i", 0.2766, 0.4097, 0.8731], ["C", "2i", 0.3046, 0.2902, 0.4166], ["C", "2i", 0.3219, 0.9809, 0.5867], ["C", "2i", 0.3579, 0.7647, 0.0557], ["C", "2i", 0.3685, 0.5434, 0.836], ["C", "2i", 0.4092, 0.7185, 0.9248], ["H", "2i", 0.018, 0.9254, 0.0926], ["H", "2i", 0.0768, 0.6134, 0.6812], ["H", "2i", 0.0676, 0.9352, 0.4269], ["H", "2i", 0.0726, 0.7407, 0.4288], ["H", "2i", 0.129, 0.5719, 0.2492], ["H", "2i", 0.1862, 0.9092, 0.8941], ["H", "2i", 0.1607, 0.3553, 0.0371], ["H", "2i", 0.2438, 0.5187, 0.5149], ["H", "2i", 0.2479, 0.2738, 0.8026], ["H", "2i", 0.2489, 0.9944, 0.6725], ["H", "2i", 0.4106, 0.5097, 0.7356], ["H", "2i", 0.4043, 0.1127, 0.5982], ["H", "2i", 0.4425, 0.3462, 0.5039], ["H", "2i", 0.4788, 0.821, 0.8947], ["B", "2i", 0.3658, 0.0036, 0.2899], ["O", "2i", 0.387, 0.9298, 0.1376], ["O", "2i", 0.4454, 0.8957, 0.5974], ["N", "2i", 0.2405, 0.8378, 0.3118]], "relaxed_in": "r²SCAN+rVV10", "starting_structure": "a measured one from the Crystallography Open Database"}, "values": {"refractive_index_at_long_wavelengths": 1.83, "electronic_permittivity": 3.35, "refractive_index_at_589_nm": 1.9, "refractive_index_at_589_nm_by_polarisation": {"at 30° from a": 1.74, "at 37° from c": 1.82, "at 54° from b": 2.11}, "birefringence_at_long_wavelengths": 0.313, "birefringence_at_589_nm": 0.372, "abbe_number": 15, "onset_of_direct_absorption_at_1_per_μm_eV": 3.38, "onset_above_band_gap_eV": 0.02, "onset_of_direct_absorption_at_10_per_μm_eV": 3.41, "direct_absorption_at_589_nm_per_μm": 0, "efficiency_of_an_ideal_solar_cell_0.5_μm_thick_by_direct_absorption_percent": 1.8}, "ground_state": {"method": "r²SCAN+rVV10", "program": "dft", "energy_above_hull_meV_per_atom": 200, "magnetic_order": "none"}, "notes_on_the_results": {"notes": ["Every transition is moved up by 0.78 eV, which makes the least direct gap 3.38 eV, as in HSE06. The band gap in HSE06 is 3.35 eV, and without phonons nothing is absorbed between the two.", "The transition across r²SCAN+rVV10's least direct gap, at a point near k = (0.14, −0.5, 0.31), is weak: its Kane energy 2|p|²/m is 0.37 eV, as a mean over polarisations. The first transition at that point whose mean Kane energy is 1 eV or more lies 0.88 eV higher. But absorption is strong just above that gap, so the transition across the least direct gap doesn't describe the edge.", "Some polarisation reaches 1 per μm at 3.38 eV, and at 3.89 eV all of them do, a spread of 0.51 eV. The first polarisation lies at 31° from c and the last at 25° from a, 76° apart.", "Up to 10 eV, the mean ε₂, smoothed by 0.1 eV, has peaks of 1.1 at 3.5 eV, 2.6 at 4.3 eV and 6.4 at 6.1 eV."]}, "run_times": {"this_property": ["HSE06 single point with band energies (66 atoms, 18 k-points, bands at 8 k-points): 46 s on 32 vCPUs (Intel Xeon).", "r²SCAN+rVV10 single point with independent-particle optics (66 atoms, 36 k-points, 243 bands, k·p interpolation between the k-points): 75 s on 16 vCPUs (Intel Xeon).", "r²SCAN+rVV10 single point with independent-particle optics (66 atoms, 36 k-points, 1 k-point for the optics, 90 empty bands): 45 s on 16 vCPUs (Intel Xeon).", "Together these used 57 vCPU-minutes."]}}